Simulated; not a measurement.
{"formula": "Ba2CaCoV2F14", "space_group": "C2/c", "property": "surface energy and band edges", "of": {"face": "(1 0 0)", "termination": "half a plane of F, with Ba at 0.80 Å beneath it as cut"}, "method": {"name": "r²SCAN+U (U = 2.3 eV on Co and 1 eV on V) on a slab", "program": "dft", "known_error": "Magnets with a gap are untested, and on ten faces of other crystals ionisation energies were on average 0.8 eV too low in r²SCAN and 0.4 eV off in HSE06, and up to 1.7 and 1.1 too low. No slab in those tests had a U."}, "notes": ["The slab was started in the crystal's magnetic order, and no other was tried at the face.", "The band edges are the crystal's own, and leave out the face's states in the gap.", "The moments are sizes, for each element's outermost atoms, however deep those lie. Each is within a sphere whose radius is about 0.4 of its atom's shortest bond, so a change in that bond at the face changes the value by that alone.", "The cut leaves half of one plane on each side, and a face that ends in a whole plane can have very different values.", "The cut breaks 25.1 Ba–F (2.82 to 3.09 Å) bonds per nm², for the two new faces together.", "In the slab's middle, the orbitals that have a U started from the crystal's own filling. Near its faces they went on from a thinner slab's, which had started from that too. The free atoms were slightly shaken. The outer ions' other fillings weren't searched, and one may lie lower.", "The slab is bare and stoichiometric. A learned potential (PET-OMat) chose its cut and starting positions, from which r²SCAN+U relaxed it, with its middle held. A reconstruction may have been missed.", "The remaining notes are on the crystal's structure and ground state.", "In our tests on five chlorides and bromides, the gap in r²SCAN with a U was up to 1.5 eV too narrow. We have tested no fluoride, whose gap may be several eV too narrow.", "r²SCAN+U can choose the wrong magnetic order, or give one to a crystal that really has none."], "values": {"surface_energy_J_per_m2": 0.54, "ionisation_energy_eV": 4.89, "electron_affinity_eV": 3.05, "gap_at_face_eV": 1.57, "filled_surface_states_above_valence_top_eV": 0.27, "tensile_surface_stress_averaged_over_directions_N_per_m": 0.3, "outer_atoms_move_out_from_slab_middle_A": {"F": -0.01}, "moment_within_spheres_of_topmost_atoms_μB": {"V": 1.51, "Co": 2.62}, "their_moment_within_spheres_in_the_crystal_μB": {"V": 1.51, "Co": 2.62}}, "structure": {"cell": {"a": 13.726, "b": 5.357, "c": 14.858, "beta": 91.6}, "sites": [["Ba", "8f", 0.1916, 0.4565, 0.1198], ["Ca", "4e", 0, 0.943, 0.25], ["Co", "4a", 0, 0, 0], ["V", "8f", 0.1187, 0.4983, 0.3764], ["F", "8f", 0.0108, 0.41, 0.6579], ["F", "8f", 0.0567, 0.0874, 0.1206], ["F", "8f", 0.0838, 0.308, 0.4858], ["F", "8f", 0.1238, 0.2046, 0.9529], ["F", "8f", 0.1264, 0.2185, 0.2976], ["F", "8f", 0.1613, 0.2827, 0.7758], ["F", "8f", 0.2498, 0.45, 0.4165]], "relaxed_in": "r²SCAN+U (U = 2.3 eV on Co and 1 eV on V)", "starting_structure": "a calculated one from the Materials Project", "slab": {"atoms": 240, "thickness_A": 20.6, "surface_cell": {"a": 10.71, "b": 14.86, "gamma": 90.0}}}, "ground_state": {"method": "r²SCAN+U", "program": "dft", "energy_above_hull_meV_per_atom": 0, "magnetic_order": "antiferromagnetic"}, "notes_on_the_results": {"notes": ["A calculation of the band edges in HSE06 failed."]}, "run_times": {"this_property": ["The learned potential PET-OMat, first guess at the structure, which DFT may not use (80 atoms): 17 s on 4 vCPUs (AMD EPYC).", "The learned potential PET-OMat, screening and relaxations of candidate slabs, 5 runs: from 10 s (at most 96 atoms) to 15 min (at most 200 atoms, 7 faces) on 16 vCPUs, summing to 26 min.", "r²SCAN+U relaxation in a fixed cell, 2 runs (4 k-points, spin-polarised, cell with vacuum): 14 min (240 atoms, 6 steps) and 21 min (160 atoms, 18 steps) on 32 vCPUs (AMD EPYC).", "r²SCAN+U relaxation in a fixed cell, 7 runs (spin-polarised): from 3.2 min (80 atoms, 12 k-points, 6 steps) to 30 min (160 atoms, 4 k-points, cell with vacuum, 18 steps) on 16 vCPUs (AMD EPYC), summing to 74 min.", "r²SCAN+U single point, 11 runs (spin-polarised): from 48 s (80 atoms, 12 k-points) to 12 min (240 atoms, 4 k-points, cell with vacuum) on 16 vCPUs (AMD EPYC), summing to 39 min.", "r²SCAN+U single point with band energies, 2 runs (spin-polarised): 34 s (80 atoms, 8 k-points, bands at 1 k-point) and 34 min (240 atoms, 4 k-points, bands at 14 k-points, cell with vacuum) on 16 vCPUs (AMD EPYC).", "HSE06 single point with band energies (80 atoms, 6 k-points, bands at 2 k-points, spin-polarised): 3.4 min on 32 vCPUs (AMD EPYC).", "HSE06 single point, with its SCF unconverged (160 atoms, 2 k-points, spin-polarised, cell with vacuum): 1.7 h on 32 vCPUs (Intel Xeon).", "HSE06 single point, out of memory (160 atoms, 2 k-points, spin-polarised, cell with vacuum): 22 s on 16 vCPUs (AMD EPYC).", "Together these used 122 vCPU-hours.", "These runs were for 5 cuts of its faces together."]}}